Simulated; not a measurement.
{"formula": "Ni5Pt2Ga2", "space_group": "C2/m", "property": "relaxed structure and formation energy", "method": {"name": "r²SCAN", "program": "dft", "known_error": "On magnetic metals in our tests, it missed measured formation enthalpies by 0.08 eV per atom and volumes by 2% on average. Its competing phases and elements may have used any of our builds. Put on one zero, their energies agreed within 0.13 meV per atom in nine of ten, but about one magnetic run in fifty ended in another state."}, "notes": ["A learned potential took the relaxation's first steps, and DFT finished it. No distortion of lower symmetry was looked for, except any that an order of spins or orbitals brings, so the crystal may be unstable against one.", "The values with spin–orbit coupling rest on a further run, with no atom moved and the spins started along c. All the others leave it out.", "The hull is built from a list of measured and predicted phases of these elements, in the same method. Most of those were relaxed by a learned potential and then loosely by DFT, which in a few left the potential's cell as it was.", "In our tests the cohesive energies of 22 transition metals missed by 0.4 eV per atom on average, and a compound carries its elements' errors in proportion.", "The states at the Fermi level are averaged over about 0.1 eV.", "A label such as Ni1 counts that element's sites, in the structure's order.", "The formation energy is relative to ferromagnetic fcc Ni, fcc Pt and α-Ga.", "Our list of phases has no other structure of this formula, so none was compared.", "r²SCAN can give a metal moments that are too large, or that the real one lacks, and can choose the wrong order."], "caution": "Some of these results are doubtful; see the notes after them.", "structure": {"cell": {"a": 11.139, "b": 3.572, "c": 5.856, "beta": 108.15}, "sites": [["Ni", "2a", 0, 0, 0], ["Ni", "4i", 0.2244, 0, 0.3248], ["Ni", "4i", 0.3322, 0, 0.9969], ["Pt", "4i", 0.441, 0, 0.6718], ["Ga", "4i", 0.1239, 0, 0.6898]], "relaxed_in": "r²SCAN", "before_relaxation": {"source": "a calculated one from the Alexandria database", "space_group": "C2/m", "cell": {"a": 11.264, "b": 3.623, "c": 5.906, "beta": 108.55}, "sites": [["Ni", "2a", 0, 0, 0], ["Ni", "4i", 0.2231, 0, 0.3216], ["Ni", "4i", 0.3337, 0, 0.9985], ["Pt", "4i", 0.44, 0, 0.6692], ["Ga", "4i", 0.1241, 0, 0.6893]]}}, "values": {"formation_energy_eV_per_atom": -0.266, "energy_above_hull_meV_per_atom": 81, "cohesive_energy_eV_per_atom": 4.74, "band_gap_eV": 0.0, "states_at_fermi_level_per_eV_per_atom": 0.85, "unenhanced_sommerfeld_coefficient_mJ_per_K2_per_mol_of_atoms": 2.0, "density_g_per_cm3": 12.35, "volume_Å3_per_atom": 12.3, "magnetic_order": "ferromagnetic", "kind_of_order_is_decided_in_this_method": false, "net_moment_μB_per_formula_unit": 2.08, "formation_energy_with_spin_orbit_eV_per_atom": -0.26, "band_gap_with_spin_orbit_eV": 0.0, "states_at_fermi_level_with_spin_orbit_per_eV_per_atom": 0.87, "dimensions_of_bonding": 3, "is_polar": false, "nearest_neighbours_Å": {"Ni–Ga": 2.45, "Ni–Pt": 2.55}, "neighbours": {"Ni1": "4 Pt at 2.55 Å, 6 Ni (4 at 2.58 and 2 at 2.63 Å) and 2 Ga at 2.60 Å [cuboctahedron]", "Ni2": "3 Ga (2 at 2.48 and 1 at 2.70 Å), 6 Ni at 2.53 to 2.64 Å and 3 Pt (2 at 2.57 and 1 at 2.63 Å) [cuboctahedron]", "Ni3": "3 Ga (1 at 2.45 and 2 at 2.50 Å), 7 Ni at 2.53 to 2.58 Å and 2 Pt at 2.55 and 2.66 Å [cuboctahedron]", "Pt": "7 Ni at 2.55 to 2.66 Å, 4 Ga at 2.69 Å and 1 Pt at 2.72 Å [cuboctahedron]", "Ga": "7 Ni at 2.45 to 2.70 Å, 4 Pt at 2.69 Å and 1 Ga at 2.96 Å [cuboctahedron]"}, "lowest_mixture_of_other_formulas": [{"formula": "Ni2PtGa", "space_group": "P4/mmm", "share_of_atoms": 0.889, "formation_energy_eV_per_atom": -0.391, "structure_is_from": "the Materials Project"}, {"formula": "Ni", "share_of_atoms": 0.111}], "energy_above_that_mixture_meV_per_atom": 81}, "notes_on_the_results": {"notes": ["The magnetic order is undecided, since the lowest states are too close to rank with confidence."]}, "run_times": {"relaxation_and_ground_state": ["The learned potential PET-OMat, first guess at the structure, which DFT may not use (9 atoms): 9 s on 4 vCPUs (AMD EPYC).", "r²SCAN single point, 2 runs (9 atoms): 14 s (80 k-points, spin-polarised) and 31 s (432 k-points, light settings) on 4 vCPUs.", "r²SCAN single point, 36 runs (spin-polarised): from 10 s (9 atoms, 432 k-points, light settings) to 45 s (18 atoms, 480 k-points) on 16 vCPUs (AMD EPYC), summing to 14 min.", "r²SCAN relaxation, 3 runs (spin-polarised): from 21 s (9 atoms, 360 k-points, 6 steps) to 71 s (18 atoms, 480 k-points, 5 steps) on 16 vCPUs (AMD EPYC), summing to 2.6 min.", "r²SCAN single point with band energies (9 atoms, 960 k-points, bands at 524 k-points, spin-polarised): 56 s on 16 vCPUs (AMD EPYC).", "r²SCAN single point with density of states (9 atoms, 225 k-points, 1,800-point k-mesh for the density of states, spin-polarised): 19 s on 16 vCPUs (AMD EPYC).", "r²SCAN+SOC single point with density of states (9 atoms, 225 k-points, 1,800-point k-mesh for the density of states): 74 s on 16 vCPUs (AMD EPYC).", "Together these used 5.1 vCPU-hours."]}}